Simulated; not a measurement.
{"material": "amorphous Hf₀.₆Ta₀.₄O₁.₆N₀.₄ on 4H-SiC", "family": "amorphous insulators on GaN and silicon carbide", "design": {"channel": "4H-SiC", "host": "Hf", "guest": "Ta", "share": 0.4, "nitrogen": 0.2}, "what": "one periodic stack of amorphous Hf₀.₆Ta₀.₄O₁.₆N₀.₄ and 4H-SiC(0001), with two interfaces", "formula": "Hf19Ta13C120H24N15O60Si120", "method": "Quenched from the melt with the learned potential PET-MAD, and partly relaxed in r²SCAN with the channel's inner planes held. The barriers use this stack's line-up, HSE06 edges for the channel, and dielectric-dependent PBE0 edges for the vibrating glass. The channel is two mirrored halves, whose backs are capped with hydrogen and face each other across a gap.", "check_against_measurements": {"summary": "Barriers for holes were compared with 18 photoemission values from three groups, mostly of simple oxides on GaN. A change of insulator within one group's values was 0.63 eV off, against 1.03 eV for predicting no change, but among the metal oxides alone it was hardly better than predicting no change. Barriers for electrons failed the same check (1.6 eV off, no better than no change), and oxynitrides, the interface's own dipole and the other properties are unchecked.", "properties": {"barrier for holes": {"bar": "missed, with an error in a change of 0.63 eV, where 0.5 was allowed and predicting no change gives 1.03", "least_change_taken_as_resolved": "0.65 eV"}}, "failed": {"barrier for electrons": "an error in a change of 1.63 eV, against a bar of 0.50 and 1.60 for predicting no change"}}, "known_limit": "Against 12 measured cases on GaN and SiC, ten of this method's conduction edges were within about 0.8 eV, as often high as low. MgO's was about 3 eV too low, and that of an oxide of Al and Ti 1.5 eV too high. So a change in the barrier for electrons between insulators was no better than predicting none.", "caveats": ["By our own rule, a cell is partly crystallised if its cations' strongest Bragg peak is over half a perfect crystal's. Glassy ones have 0.15 to 0.4 of it, and some lie between.", "The hybrid's gaps of these glasses can miss those of real films by about 2 eV either way. Silica's is 9.9 eV against a measured 8.9 (Afanas'ev and Stesmans, 2000), and MgO's barriers on GaN are 2.3 eV for holes and 0.1 for electrons, against a measured 1.2 and 2.8 (Supardan and colleagues, 2019)."], "against_photoemission": "This very pair wasn't compared. In the check's HfO₂ on 4H-SiC, the insulator's conduction edge over the channel's valence edge is 0.23 eV above one group's measured value, and the barrier for holes is 0.57 eV above one group's measured value. Nitrogen moves the valence edge, and this design may miss by another amount.", "quench_ps": 14.1, "partly_crystallised": false, "strongest_bragg_peak_of_the_cations": 0.228, "barriers_ev": {"electrons": -0.085, "holes": 1.366}, "r2scan_gap_at_one_k_point_ev": 2.393, "largest_force_left_ev_angstrom": 0.05, "structure_from_learned_potential": {"lattice_angstrom": [[9.228, 5.328, 0.0], [-9.228, 5.328, 0.0], [0.0, 0.0, 43.745]], "sites_fractional": [["Si", 0.0009, 0.502, 0.6244], ["Si", 0.1617, 0.8334, 0.6278], ["Si", 0.997, 0.9961, 0.6286], ["Si", 0.1635, 0.3324, 0.625], ["Si", 0.332, 0.6713, 0.6274], ["Si", 0.3324, 0.1702, 0.6262], ["Si", 0.4959, 0.5041, 0.627], ["Si", 0.6635, 0.8341, 0.6275], ["Si", 0.4985, 0.004, 0.6277], ["Si", 0.6685, 0.3368, 0.6264], ["Si", 0.831, 0.6673, 0.6252], ["Si", 0.8348, 0.1702, 0.6265], ["C", 0.1669, 0.6707, 0.6123], ["C", 0.3305, 0.0014, 0.6133], ["C", 0.1638, 0.1643, 0.6125], ["C", 0.3299, 0.5018, 0.6122], ["C", 0.4992, 0.8375, 0.6127], ["C", 0.5002, 0.3371, 0.6129], ["C", 0.6635, 0.6676, 0.6124], ["C", 0.8326, 0.0009, 0.6135], ["C", 0.6668, 0.1688, 0.6126], ["C", 0.8321, 0.5013, 0.6114], ["C", 0.9979, 0.834, 0.6118], ["C", 0.9994, 0.3336, 0.6109], ["Si", 0.1672, 0.668, 0.5691], ["Si", 0.3325, 0.9999, 0.5695], ["Si", 0.1658, 0.1655, 0.569], ["Si", 0.3328, 0.5006, 0.569], ["Si", 0.4999, 0.8343, 0.5694], ["Si", 0.5002, 0.3342, 0.5692], ["Si", 0.6658, 0.6667, 0.5691], ["Si", 0.8332, 0.9999, 0.5696], ["Si", 0.6667, 0.1667, 0.5692], ["Si", 0.8328, 0.5001, 0.5686], ["Si", 0.9999, 0.8339, 0.569], ["Si", 0.9999, 0.3331, 0.5683], ["C", 0.1667, 0.5, 0.5546], ["C", 0.3333, 0.8333, 0.5546], ["C", 0.1667, 1.0, 0.5546], ["C", 0.3333, 0.3333, 0.5546], ["C", 0.5, 0.6667, 0.5546], ["C", 0.5, 0.1667, 0.5546], ["C", 0.6667, 0.5, 0.5546], ["C", 0.8333, 0.8333, 0.5546], ["C", 0.6667, 1.0, 0.5546], ["C", 0.8333, 0.3333, 0.5546], ["C", 0.0, 0.6667, 0.5546], ["C", 0.0, 0.1667, 0.5546], ["Si", 0.1667, 0.5, 0.5113], ["Si", 0.3333, 0.8333, 0.5113], ["Si", 0.1667, 1.0, 0.5113], ["Si", 0.3333, 0.3333, 0.5113], ["Si", 0.5, 0.6667, 0.5113], ["Si", 0.5, 0.1667, 0.5113], ["Si", 0.6667, 0.5, 0.5113], ["Si", 0.8333, 0.8333, 0.5113], ["Si", 0.6667, 1.0, 0.5113], ["Si", 0.8333, 0.3333, 0.5113], ["Si", 0.0, 0.6667, 0.5113], ["Si", 0.0, 0.1667, 0.5113], ["C", 0.1667, 0.6667, 0.4969], ["C", 0.3333, 0.0, 0.4969], ["C", 0.1667, 0.1667, 0.4969], ["C", 0.3333, 0.5, 0.4969], ["C", 0.5, 0.8333, 0.4969], ["C", 0.5, 0.3333, 0.4969], ["C", 0.6667, 0.6667, 0.4969], ["C", 0.8333, 0.0, 0.4969], ["C", 0.6667, 0.1667, 0.4969], ["C", 0.8333, 0.5, 0.4969], ["C", 0.0, 0.8333, 0.4969], ["C", 0.0, 0.3333, 0.4969], ["Si", 0.1667, 0.6667, 0.4538], ["Si", 0.3333, 0.0, 0.4538], ["Si", 0.1667, 0.1667, 0.4538], ["Si", 0.3333, 0.5, 0.4538], ["Si", 0.5, 0.8333, 0.4538], ["Si", 0.5, 0.3333, 0.4538], ["Si", 0.6667, 0.6667, 0.4538], ["Si", 0.8333, 0.0, 0.4538], ["Si", 0.6667, 0.1667, 0.4538], ["Si", 0.8333, 0.5, 0.4538], ["Si", 0.0, 0.8333, 0.4538], ["Si", 0.0, 0.3333, 0.4538], ["C", 1.0, 0.5, 0.4395], ["C", 0.1667, 0.8333, 0.4395], ["C", 0.0, 0.0, 0.4395], ["C", 0.1667, 0.3333, 0.4395], ["C", 0.3333, 0.6667, 0.4395], ["C", 0.3333, 0.1667, 0.4395], ["C", 0.5, 0.5, 0.4395], ["C", 0.6667, 0.8333, 0.4395], ["C", 0.5, 1.0, 0.4395], ["C", 0.6667, 0.3333, 0.4395], ["C", 0.8333, 0.6667, 0.4395], ["C", 0.8333, 0.1667, 0.4395], ["Si", 1.0, 0.5, 0.3962], ["Si", 0.1667, 0.8333, 0.3962], ["Si", 0.0, 0.0, 0.3962], ["Si", 0.1667, 0.3333, 0.3962], ["Si", 0.3333, 0.6667, 0.3962], ["Si", 0.3333, 0.1667, 0.3962], ["Si", 0.5, 0.5, 0.3962], ["Si", 0.6667, 0.8333, 0.3962], ["Si", 0.5, 1.0, 0.3962], ["Si", 0.6667, 0.3333, 0.3962], ["Si", 0.8333, 0.6667, 0.3962], ["Si", 0.8333, 0.1667, 0.3962], ["C", 0.1667, 0.6667, 0.3818], ["C", 0.3333, 0.0, 0.3818], ["C", 0.1667, 0.1667, 0.3818], ["C", 0.3333, 0.5, 0.3818], ["C", 0.5, 0.8333, 0.3818], ["C", 0.5, 0.3333, 0.3818], ["C", 0.6667, 0.6667, 0.3818], ["C", 0.8333, 0.0, 0.3818], ["C", 0.6667, 0.1667, 0.3818], ["C", 0.8333, 0.5, 0.3818], ["C", 0.0, 0.8333, 0.3818], ["C", 0.0, 0.3333, 0.3818], ["H", 0.1667, 0.6667, 0.3573], ["H", 0.3333, 0.0, 0.3573], ["H", 0.1667, 0.1667, 0.3573], ["H", 0.3333, 0.5, 0.3573], ["H", 0.5, 0.8333, 0.3573], ["H", 0.5, 0.3333, 0.3573], ["H", 0.6667, 0.6667, 0.3573], ["H", 0.8333, 0.0, 0.3573], ["H", 0.6667, 0.1667, 0.3573], ["H", 0.8333, 0.5, 0.3573], ["H", 0.0, 0.8333, 0.3573], ["H", 0.0, 0.3333, 0.3573], ["Si", 0.0021, 0.5016, 0.999], ["Si", 0.1708, 0.835, 0.9992], ["Si", 0.9974, 0.0014, 0.0002], ["Si", 0.1612, 0.3316, 0.9984], ["Si", 0.3363, 0.6681, 0.9984], ["Si", 0.3312, 0.1649, 0.0004], ["Si", 0.4991, 0.496, 0.9998], ["Si", 0.6657, 0.8316, 0.0013], ["Si", 0.5013, 0.0003, 0.0001], ["Si", 0.6668, 0.333, 0.0001], ["Si", 0.8329, 0.6639, 0.0006], ["Si", 0.8305, 0.1664, 0.0007], ["C", 0.1689, 0.6676, 0.0139], ["C", 0.3336, 0.0003, 0.0146], ["C", 0.164, 0.1672, 0.0138], ["C", 0.3315, 0.4976, 0.0126], ["C", 0.5001, 0.8323, 0.0147], ["C", 0.499, 0.3312, 0.0144], ["C", 0.6656, 0.6632, 0.0145], ["C", 0.8326, 0.0, 0.0149], ["C", 0.6662, 0.1677, 0.0145], ["C", 0.8344, 0.4994, 0.0142], ["C", 0.0004, 0.8342, 0.0132], ["C", 0.9989, 0.3339, 0.0141], ["Si", 0.1674, 0.6671, 0.0571], ["Si", 0.3333, 0.9997, 0.0575], ["Si", 0.166, 0.167, 0.0573], ["Si", 0.3327, 0.4996, 0.0568], ["Si", 0.4995, 0.8329, 0.0575], ["Si", 0.4998, 0.3329, 0.0575], ["Si", 0.6663, 0.6657, 0.0577], ["Si", 0.8333, 0.0001, 0.0578], ["Si", 0.6664, 0.1669, 0.0576], ["Si", 0.8337, 0.4998, 0.0575], ["Si", 0.0003, 0.8336, 0.0572], ["Si", 0.0001, 0.3338, 0.0573], ["C", 0.1667, 0.5, 0.0718], ["C", 0.3333, 0.8333, 0.0718], ["C", 0.1667, 1.0, 0.0718], ["C", 0.3333, 0.3333, 0.0718], ["C", 0.5, 0.6667, 0.0718], ["C", 0.5, 0.1667, 0.0718], ["C", 0.6667, 0.5, 0.0718], ["C", 0.8333, 0.8333, 0.0718], ["C", 0.6667, 1.0, 0.0718], ["C", 0.8333, 0.3333, 0.0718], ["C", 0.0, 0.6667, 0.0718], ["C", 0.0, 0.1667, 0.0718], ["Si", 0.1667, 0.5, 0.1151], ["Si", 0.3333, 0.8333, 0.1151], ["Si", 0.1667, 1.0, 0.1151], ["Si", 0.3333, 0.3333, 0.1151], ["Si", 0.5, 0.6667, 0.1151], ["Si", 0.5, 0.1667, 0.1151], ["Si", 0.6667, 0.5, 0.1151], ["Si", 0.8333, 0.8333, 0.1151], ["Si", 0.6667, 1.0, 0.1151], ["Si", 0.8333, 0.3333, 0.1151], ["Si", 0.0, 0.6667, 0.1151], ["Si", 0.0, 0.1667, 0.1151], ["C", 0.1667, 0.6667, 0.1295], ["C", 0.3333, 0.0, 0.1295], ["C", 0.1667, 0.1667, 0.1295], ["C", 0.3333, 0.5, 0.1295], ["C", 0.5, 0.8333, 0.1295], ["C", 0.5, 0.3333, 0.1295], ["C", 0.6667, 0.6667, 0.1295], ["C", 0.8333, 0.0, 0.1295], ["C", 0.6667, 0.1667, 0.1295], ["C", 0.8333, 0.5, 0.1295], ["C", 0.0, 0.8333, 0.1295], ["C", 0.0, 0.3333, 0.1295], ["Si", 0.1667, 0.6667, 0.1727], ["Si", 0.3333, 0.0, 0.1727], ["Si", 0.1667, 0.1667, 0.1727], ["Si", 0.3333, 0.5, 0.1727], ["Si", 0.5, 0.8333, 0.1727], ["Si", 0.5, 0.3333, 0.1727], ["Si", 0.6667, 0.6667, 0.1727], ["Si", 0.8333, 0.0, 0.1727], ["Si", 0.6667, 0.1667, 0.1727], ["Si", 0.8333, 0.5, 0.1727], ["Si", 0.0, 0.8333, 0.1727], ["Si", 0.0, 0.3333, 0.1727], ["C", 1.0, 0.5, 0.1869], ["C", 0.1667, 0.8333, 0.1869], ["C", 0.0, 0.0, 0.1869], ["C", 0.1667, 0.3333, 0.1869], ["C", 0.3333, 0.6667, 0.1869], ["C", 0.3333, 0.1667, 0.1869], ["C", 0.5, 0.5, 0.1869], ["C", 0.6667, 0.8333, 0.1869], ["C", 0.5, 1.0, 0.1869], ["C", 0.6667, 0.3333, 0.1869], ["C", 0.8333, 0.6667, 0.1869], ["C", 0.8333, 0.1667, 0.1869], ["Si", 1.0, 0.5, 0.2302], ["Si", 0.1667, 0.8333, 0.2302], ["Si", 0.0, 0.0, 0.2302], ["Si", 0.1667, 0.3333, 0.2302], ["Si", 0.3333, 0.6667, 0.2302], ["Si", 0.3333, 0.1667, 0.2302], ["Si", 0.5, 0.5, 0.2302], ["Si", 0.6667, 0.8333, 0.2302], ["Si", 0.5, 1.0, 0.2302], ["Si", 0.6667, 0.3333, 0.2302], ["Si", 0.8333, 0.6667, 0.2302], ["Si", 0.8333, 0.1667, 0.2302], ["C", 0.1667, 0.6667, 0.2446], ["C", 0.3333, 0.0, 0.2446], ["C", 0.1667, 0.1667, 0.2446], ["C", 0.3333, 0.5, 0.2446], ["C", 0.5, 0.8333, 0.2446], ["C", 0.5, 0.3333, 0.2446], ["C", 0.6667, 0.6667, 0.2446], ["C", 0.8333, 0.0, 0.2446], ["C", 0.6667, 0.1667, 0.2446], ["C", 0.8333, 0.5, 0.2446], ["C", 0.0, 0.8333, 0.2446], ["C", 0.0, 0.3333, 0.2446], ["H", 0.1667, 0.6667, 0.2691], ["H", 0.3333, 0.0, 0.2691], ["H", 0.1667, 0.1667, 0.2691], ["H", 0.3333, 0.5, 0.2691], ["H", 0.5, 0.8333, 0.2691], ["H", 0.5, 0.3333, 0.2691], ["H", 0.6667, 0.6667, 0.2691], ["H", 0.8333, 0.0, 0.2691], ["H", 0.6667, 0.1667, 0.2691], ["H", 0.8333, 0.5, 0.2691], ["H", 0.0, 0.8333, 0.2691], ["H", 0.0, 0.3333, 0.2691], ["O", 0.9725, 0.0096, 0.7702], ["Hf", 0.2663, 0.6941, 0.8648], ["Hf", 0.0418, 0.4392, 0.8166], ["O", 0.6668, 0.3447, 0.9625], ["Ta", 0.5667, 0.0357, 0.8163], ["O", 0.6505, 0.8215, 0.6647], ["O", 0.9284, 0.4988, 0.7909], ["O", 0.8553, 0.8002, 0.7228], ["N", 0.1598, 0.198, 0.7182], ["Ta", 0.6169, 0.4469, 0.9331], ["N", 0.4656, 0.11, 0.8442], ["O", 0.2993, 0.2649, 0.8473], ["O", 0.6753, 0.3354, 0.6646], ["O", 0.9964, 0.8367, 0.917], ["Ta", 0.8669, 0.3738, 0.8785], ["Ta", 0.0173, 0.665, 0.9338], ["O", 0.0456, 0.2703, 0.8407], ["Hf", 0.4354, 0.71, 0.7973], ["O", 0.1328, 0.1625, 0.9068], ["O", 0.3418, 0.6824, 0.6644], ["N", 0.9872, 0.983, 0.6691], ["Hf", 0.1713, 0.0546, 0.7525], ["O", 0.7031, 0.4514, 0.8498], ["Hf", 0.719, 0.4031, 0.8035], ["O", 0.6792, 0.2187, 0.7182], ["O", 0.9963, 0.4921, 0.6609], ["O", 0.678, 0.8268, 0.9646], ["O", 0.8239, 0.3098, 0.8344], ["O", 0.5585, 0.8731, 0.7274], ["Hf", 0.9692, 0.6455, 0.7547], ["O", 0.1403, 0.3261, 0.96], ["Ta", 0.7383, 0.6223, 0.8689], ["O", 0.3555, 0.5263, 0.7706], ["O", 0.8357, 0.6726, 0.6627], ["O", 0.3964, 0.0596, 0.7306], ["O", 0.3362, 0.2536, 0.7685], ["Hf", 0.1595, 0.4298, 0.7458], ["O", 0.3154, 0.5012, 0.7109], ["O", 0.4721, 0.8251, 0.8406], ["N", 0.4464, 0.9, 0.7859], ["O", 0.4737, 0.844, 0.897], ["Hf", 0.9217, 0.1007, 0.8051], ["Hf", 0.8597, 0.3866, 0.6934], ["N", 0.1692, 0.6766, 0.9089], ["Hf", 0.1806, 0.0209, 0.9327], ["O", 0.9932, 0.0064, 0.9608], ["Hf", 0.181, 0.501, 0.9306], ["Ta", 0.1802, 0.3025, 0.873], ["O", 0.1283, 0.5902, 0.753], ["O", 0.7333, 0.5167, 0.7629], ["O", 0.2172, 0.0173, 0.7983], ["O", 0.0362, 0.5315, 0.8583], ["Ta", 0.3658, 0.8429, 0.9365], ["O", 0.475, 0.5057, 0.6646], ["Hf", 0.4955, 0.7091, 0.6945], ["Hf", 0.5627, 0.0489, 0.7495], ["N", 0.0154, 0.5205, 0.9598], ["Ta", 0.9758, 0.14, 0.6928], ["N", 0.9863, 0.323, 0.9023], ["Hf", 0.7354, 0.8569, 0.7482], ["Hf", 0.5199, 0.4756, 0.7576], ["O", 0.2514, 0.586, 0.8235], ["Hf", 0.4997, 0.1745, 0.6931], ["O", 0.9166, 0.5832, 0.7107], ["O", 0.9925, 0.9961, 0.8328], ["O", 0.8376, 0.0384, 0.7203], ["O", 0.8337, 0.6605, 0.9622], ["N", 0.2728, 0.4949, 0.887], ["N", 0.4933, 0.9855, 0.9618], ["O", 0.7328, 0.029, 0.8406], ["O", 0.5892, 0.6495, 0.7287], ["N", 0.175, 0.8393, 0.9591], ["N", 0.5842, 0.1943, 0.7891], ["Ta", 0.9755, 0.8011, 0.6913], ["O", 0.1039, 0.8548, 0.7324], ["O", 0.346, 0.1944, 0.6647], ["O", 0.4759, 0.3484, 0.7156], ["O", 0.4951, 0.0252, 0.6648], ["O", 0.653, 0.7321, 0.8548], ["O", 0.9249, 0.745, 0.8586], ["O", 0.5051, 0.4827, 0.962], ["O", 0.9958, 0.3332, 0.714], ["Ta", 0.3184, 0.341, 0.6922], ["N", 0.3364, 0.669, 0.9588], ["O", 0.042, 0.3013, 0.7829], ["O", 0.6289, 0.7419, 0.7862], ["O", 0.9744, 0.7588, 0.7933], ["O", 0.8311, 0.163, 0.9637], ["N", 0.7965, 0.9683, 0.9047], ["O", 0.1991, 0.8245, 0.8463], ["O", 0.3136, 0.1569, 0.9634], ["O", 0.7345, 0.0464, 0.7809], ["O", 0.6861, 0.1904, 0.891], ["Hf", 0.8038, 0.8141, 0.9339], ["O", 0.8527, 0.1864, 0.6644], ["Ta", 0.4948, 0.1506, 0.8868], ["Ta", 0.0673, 0.8698, 0.8263], ["Ta", 0.6506, 0.8922, 0.8734], ["N", 0.4963, 0.3144, 0.9035], ["O", 0.3298, 0.9964, 0.9077], ["O", 0.1402, 0.8305, 0.6652], ["O", 0.8337, 0.5038, 0.9058], ["Hf", 0.3884, 0.2154, 0.8117], ["Hf", 0.9458, 0.1552, 0.9303], ["N", 0.6768, 0.6304, 0.91], ["O", 0.1591, 0.311, 0.6627], ["O", 0.5379, 0.4281, 0.8037]]}, "structure_after_r2scan": {"lattice_angstrom": [[9.228, 5.328, 0.0], [-9.228, 5.328, 0.0], [0.0, 0.0, 43.745]], "sites_fractional": [["Si", 0.0021, 0.501, 0.6245], ["Si", 0.1634, 0.833, 0.6274], ["Si", 0.9982, 0.9956, 0.6283], ["Si", 0.1649, 0.3314, 0.625], ["Si", 0.3335, 0.6702, 0.6275], ["Si", 0.334, 0.169, 0.6259], ["Si", 0.4975, 0.5029, 0.6268], ["Si", 0.6647, 0.8331, 0.6273], ["Si", 0.4997, 0.0027, 0.6273], ["Si", 0.67, 0.3358, 0.6263], ["Si", 0.8326, 0.6664, 0.6253], ["Si", 0.8361, 0.1693, 0.6265], ["C", 0.1682, 0.6698, 0.6124], ["C", 0.3318, 0.0007, 0.613], ["C", 0.1654, 0.1639, 0.6124], ["C", 0.3311, 0.501, 0.6123], ["C", 0.5002, 0.8363, 0.6127], ["C", 0.5017, 0.3363, 0.6129], ["C", 0.6652, 0.6668, 0.6125], ["C", 0.8334, 0.0002, 0.6135], ["C", 0.6682, 0.168, 0.6126], ["C", 0.8335, 0.5007, 0.6115], ["C", 0.9989, 0.8332, 0.6118], ["C", 0.0007, 0.3331, 0.611], ["Si", 0.1674, 0.6677, 0.5691], ["Si", 0.3326, 0.9997, 0.5694], ["Si", 0.166, 0.1652, 0.569], ["Si", 0.3328, 0.5004, 0.5691], ["Si", 0.5001, 0.8341, 0.5694], ["Si", 0.5005, 0.3341, 0.5692], ["Si", 0.6661, 0.6665, 0.5691], ["Si", 0.8333, 0.9998, 0.5696], ["Si", 0.6671, 0.1666, 0.5692], ["Si", 0.833, 0.4999, 0.5686], ["Si", 1.0, 0.8337, 0.5689], ["Si", 0.0002, 0.333, 0.5684], ["C", 0.1667, 0.5, 0.5546], ["C", 0.3333, 0.8333, 0.5546], ["C", 0.1667, 1.0, 0.5546], ["C", 0.3333, 0.3333, 0.5546], ["C", 0.5, 0.6667, 0.5546], ["C", 0.5, 0.1667, 0.5546], ["C", 0.6667, 0.5, 0.5546], ["C", 0.8333, 0.8333, 0.5546], ["C", 0.6667, 1.0, 0.5546], ["C", 0.8333, 0.3333, 0.5546], ["C", 0.0, 0.6667, 0.5546], ["C", 0.0, 0.1667, 0.5546], ["Si", 0.1667, 0.5, 0.5113], ["Si", 0.3333, 0.8333, 0.5113], ["Si", 0.1667, 1.0, 0.5113], ["Si", 0.3333, 0.3333, 0.5113], ["Si", 0.5, 0.6667, 0.5113], ["Si", 0.5, 0.1667, 0.5113], ["Si", 0.6667, 0.5, 0.5113], ["Si", 0.8333, 0.8333, 0.5113], ["Si", 0.6667, 1.0, 0.5113], ["Si", 0.8333, 0.3333, 0.5113], ["Si", 0.0, 0.6667, 0.5113], ["Si", 0.0, 0.1667, 0.5113], ["C", 0.1667, 0.6667, 0.4969], ["C", 0.3333, 0.0, 0.4969], ["C", 0.1667, 0.1667, 0.4969], ["C", 0.3333, 0.5, 0.4969], ["C", 0.5, 0.8333, 0.4969], ["C", 0.5, 0.3333, 0.4969], ["C", 0.6667, 0.6667, 0.4969], ["C", 0.8333, 0.0, 0.4969], ["C", 0.6667, 0.1667, 0.4969], ["C", 0.8333, 0.5, 0.4969], ["C", 0.0, 0.8333, 0.4969], ["C", 0.0, 0.3333, 0.4969], ["Si", 0.1667, 0.6667, 0.4538], ["Si", 0.3333, 0.0, 0.4538], ["Si", 0.1667, 0.1667, 0.4538], ["Si", 0.3333, 0.5, 0.4538], ["Si", 0.5, 0.8333, 0.4538], ["Si", 0.5, 0.3333, 0.4538], ["Si", 0.6667, 0.6667, 0.4538], ["Si", 0.8333, 0.0, 0.4538], ["Si", 0.6667, 0.1667, 0.4538], ["Si", 0.8333, 0.5, 0.4538], ["Si", 0.0, 0.8333, 0.4538], ["Si", 0.0, 0.3333, 0.4538], ["C", 1.0, 0.5, 0.4395], ["C", 0.1667, 0.8333, 0.4395], ["C", 0.0, 0.0, 0.4395], ["C", 0.1667, 0.3333, 0.4395], ["C", 0.3333, 0.6667, 0.4395], ["C", 0.3333, 0.1667, 0.4395], ["C", 0.5, 0.5, 0.4395], ["C", 0.6667, 0.8333, 0.4395], ["C", 0.5, 1.0, 0.4395], ["C", 0.6667, 0.3333, 0.4395], ["C", 0.8333, 0.6667, 0.4395], ["C", 0.8333, 0.1667, 0.4395], ["Si", 1.0, 0.5, 0.3962], ["Si", 0.1667, 0.8333, 0.3962], ["Si", 0.0, 0.0, 0.3962], ["Si", 0.1667, 0.3333, 0.3962], ["Si", 0.3333, 0.6667, 0.3962], ["Si", 0.3333, 0.1667, 0.3962], ["Si", 0.5, 0.5, 0.3962], ["Si", 0.6667, 0.8333, 0.3962], ["Si", 0.5, 1.0, 0.3962], ["Si", 0.6667, 0.3333, 0.3962], ["Si", 0.8333, 0.6667, 0.3962], ["Si", 0.8333, 0.1667, 0.3962], ["C", 0.1667, 0.6667, 0.3818], ["C", 0.3333, 0.0, 0.3818], ["C", 0.1667, 0.1667, 0.3818], ["C", 0.3333, 0.5, 0.3818], ["C", 0.5, 0.8333, 0.3818], ["C", 0.5, 0.3333, 0.3818], ["C", 0.6667, 0.6667, 0.3818], ["C", 0.8333, 0.0, 0.3818], ["C", 0.6667, 0.1667, 0.3818], ["C", 0.8333, 0.5, 0.3818], ["C", 0.0, 0.8333, 0.3818], ["C", 0.0, 0.3333, 0.3818], ["H", 0.1667, 0.6667, 0.3573], ["H", 0.3333, 0.0, 0.3573], ["H", 0.1667, 0.1667, 0.3573], ["H", 0.3333, 0.5, 0.3573], ["H", 0.5, 0.8333, 0.3573], ["H", 0.5, 0.3333, 0.3573], ["H", 0.6667, 0.6667, 0.3573], ["H", 0.8333, 0.0, 0.3573], ["H", 0.6667, 0.1667, 0.3573], ["H", 0.8333, 0.5, 0.3573], ["H", 0.0, 0.8333, 0.3573], ["H", 0.0, 0.3333, 0.3573], ["Si", 0.0021, 0.5003, 0.999], ["Si", 0.1709, 0.8335, 0.9991], ["Si", 0.9979, 0.0002, 0.0002], ["Si", 0.1615, 0.3305, 0.9987], ["Si", 0.3364, 0.6673, 0.9988], ["Si", 0.3312, 0.1637, 0.0004], ["Si", 0.4968, 0.495, 0.0006], ["Si", 0.666, 0.8306, 0.0013], ["Si", 0.5016, 0.9997, 0.9998], ["Si", 0.6673, 0.3333, 0.0], ["Si", 0.8335, 0.6632, 0.0009], ["Si", 0.8312, 0.1655, 0.0004], ["C", 0.1688, 0.6666, 0.0139], ["C", 0.334, 0.9996, 0.0145], ["C", 0.1646, 0.1663, 0.0138], ["C", 0.3308, 0.497, 0.0131], ["C", 0.5009, 0.8322, 0.0146], ["C", 0.4988, 0.3304, 0.0144], ["C", 0.6653, 0.6621, 0.0145], ["C", 0.8329, 0.9992, 0.0147], ["C", 0.6667, 0.1674, 0.0141], ["C", 0.8347, 0.4985, 0.0143], ["C", 0.001, 0.8336, 0.0133], ["C", 0.9988, 0.3328, 0.014], ["Si", 0.1673, 0.6669, 0.0571], ["Si", 0.3333, 0.9995, 0.0574], ["Si", 0.1659, 0.1667, 0.0573], ["Si", 0.3324, 0.4994, 0.057], ["Si", 0.4996, 0.8329, 0.0574], ["Si", 0.4998, 0.3325, 0.0575], ["Si", 0.6662, 0.6654, 0.0577], ["Si", 0.8334, 0.0, 0.0577], ["Si", 0.6665, 0.1669, 0.0574], ["Si", 0.8338, 0.4995, 0.0575], ["Si", 0.0005, 0.8336, 0.0572], ["Si", 1.0, 0.3336, 0.0572], ["C", 0.1667, 0.5, 0.0718], ["C", 0.3333, 0.8333, 0.0718], ["C", 0.1667, 1.0, 0.0718], ["C", 0.3333, 0.3333, 0.0718], ["C", 0.5, 0.6667, 0.0718], ["C", 0.5, 0.1667, 0.0718], ["C", 0.6667, 0.5, 0.0718], ["C", 0.8333, 0.8333, 0.0718], ["C", 0.6667, 1.0, 0.0718], ["C", 0.8333, 0.3333, 0.0718], ["C", 0.0, 0.6667, 0.0718], ["C", 0.0, 0.1667, 0.0718], ["Si", 0.1667, 0.5, 0.1151], ["Si", 0.3333, 0.8333, 0.1151], ["Si", 0.1667, 1.0, 0.1151], ["Si", 0.3333, 0.3333, 0.1151], ["Si", 0.5, 0.6667, 0.1151], ["Si", 0.5, 0.1667, 0.1151], ["Si", 0.6667, 0.5, 0.1151], ["Si", 0.8333, 0.8333, 0.1151], ["Si", 0.6667, 1.0, 0.1151], ["Si", 0.8333, 0.3333, 0.1151], ["Si", 0.0, 0.6667, 0.1151], ["Si", 0.0, 0.1667, 0.1151], ["C", 0.1667, 0.6667, 0.1295], ["C", 0.3333, 0.0, 0.1295], ["C", 0.1667, 0.1667, 0.1295], ["C", 0.3333, 0.5, 0.1295], ["C", 0.5, 0.8333, 0.1295], ["C", 0.5, 0.3333, 0.1295], ["C", 0.6667, 0.6667, 0.1295], ["C", 0.8333, 0.0, 0.1295], ["C", 0.6667, 0.1667, 0.1295], ["C", 0.8333, 0.5, 0.1295], ["C", 0.0, 0.8333, 0.1295], ["C", 0.0, 0.3333, 0.1295], ["Si", 0.1667, 0.6667, 0.1727], ["Si", 0.3333, 0.0, 0.1727], ["Si", 0.1667, 0.1667, 0.1727], ["Si", 0.3333, 0.5, 0.1727], ["Si", 0.5, 0.8333, 0.1727], ["Si", 0.5, 0.3333, 0.1727], ["Si", 0.6667, 0.6667, 0.1727], ["Si", 0.8333, 0.0, 0.1727], ["Si", 0.6667, 0.1667, 0.1727], ["Si", 0.8333, 0.5, 0.1727], ["Si", 0.0, 0.8333, 0.1727], ["Si", 0.0, 0.3333, 0.1727], ["C", 1.0, 0.5, 0.1869], ["C", 0.1667, 0.8333, 0.1869], ["C", 0.0, 0.0, 0.1869], ["C", 0.1667, 0.3333, 0.1869], ["C", 0.3333, 0.6667, 0.1869], ["C", 0.3333, 0.1667, 0.1869], ["C", 0.5, 0.5, 0.1869], ["C", 0.6667, 0.8333, 0.1869], ["C", 0.5, 1.0, 0.1869], ["C", 0.6667, 0.3333, 0.1869], ["C", 0.8333, 0.6667, 0.1869], ["C", 0.8333, 0.1667, 0.1869], ["Si", 1.0, 0.5, 0.2302], ["Si", 0.1667, 0.8333, 0.2302], ["Si", 0.0, 0.0, 0.2302], ["Si", 0.1667, 0.3333, 0.2302], ["Si", 0.3333, 0.6667, 0.2302], ["Si", 0.3333, 0.1667, 0.2302], ["Si", 0.5, 0.5, 0.2302], ["Si", 0.6667, 0.8333, 0.2302], ["Si", 0.5, 1.0, 0.2302], ["Si", 0.6667, 0.3333, 0.2302], ["Si", 0.8333, 0.6667, 0.2302], ["Si", 0.8333, 0.1667, 0.2302], ["C", 0.1667, 0.6667, 0.2446], ["C", 0.3333, 0.0, 0.2446], ["C", 0.1667, 0.1667, 0.2446], ["C", 0.3333, 0.5, 0.2446], ["C", 0.5, 0.8333, 0.2446], ["C", 0.5, 0.3333, 0.2446], ["C", 0.6667, 0.6667, 0.2446], ["C", 0.8333, 0.0, 0.2446], ["C", 0.6667, 0.1667, 0.2446], ["C", 0.8333, 0.5, 0.2446], ["C", 0.0, 0.8333, 0.2446], ["C", 0.0, 0.3333, 0.2446], ["H", 0.1667, 0.6667, 0.2691], ["H", 0.3333, 0.0, 0.2691], ["H", 0.1667, 0.1667, 0.2691], ["H", 0.3333, 0.5, 0.2691], ["H", 0.5, 0.8333, 0.2691], ["H", 0.5, 0.3333, 0.2691], ["H", 0.6667, 0.6667, 0.2691], ["H", 0.8333, 0.0, 0.2691], ["H", 0.6667, 0.1667, 0.2691], ["H", 0.8333, 0.5, 0.2691], ["H", 0.0, 0.8333, 0.2691], ["H", 0.0, 0.3333, 0.2691], ["O", 0.9802, 0.0054, 0.7705], ["Hf", 0.2726, 0.6878, 0.8646], ["Hf", 0.0488, 0.4333, 0.8165], ["O", 0.6671, 0.3469, 0.9623], ["Ta", 0.5789, 0.0345, 0.8159], ["O", 0.6532, 0.8204, 0.6646], ["O", 0.9356, 0.4915, 0.7902], ["O", 0.861, 0.8055, 0.7216], ["N", 0.1628, 0.1951, 0.7183], ["Ta", 0.6009, 0.4403, 0.9345], ["N", 0.4753, 0.1083, 0.8441], ["O", 0.3066, 0.2613, 0.8473], ["O", 0.6778, 0.3335, 0.6645], ["O", 0.9973, 0.8328, 0.917], ["Ta", 0.8724, 0.3679, 0.8778], ["Ta", 0.0211, 0.6625, 0.9332], ["O", 0.0527, 0.2648, 0.8407], ["Hf", 0.4425, 0.7042, 0.7972], ["O", 0.1339, 0.1571, 0.9069], ["O", 0.3453, 0.6798, 0.6646], ["N", 0.9886, 0.9826, 0.6689], ["Hf", 0.1773, 0.0496, 0.7526], ["O", 0.7092, 0.4453, 0.8489], ["Hf", 0.7265, 0.3992, 0.8026], ["O", 0.6827, 0.2149, 0.7178], ["O", 0.9975, 0.4912, 0.661], ["O", 0.6765, 0.823, 0.9645], ["O", 0.8296, 0.3014, 0.8341], ["O", 0.5626, 0.8669, 0.7277], ["Hf", 0.9797, 0.6402, 0.7545], ["O", 0.1432, 0.3258, 0.9604], ["Ta", 0.7521, 0.6108, 0.871], ["O", 0.3639, 0.5202, 0.7702], ["O", 0.8379, 0.6703, 0.6628], ["O", 0.4008, 0.053, 0.7299], ["O", 0.3424, 0.2473, 0.7682], ["Hf", 0.1664, 0.4231, 0.7457], ["O", 0.3207, 0.4969, 0.7109], ["O", 0.4794, 0.812, 0.8406], ["N", 0.4551, 0.8968, 0.7864], ["O", 0.4732, 0.8386, 0.8966], ["Hf", 0.9305, 0.096, 0.8054], ["Hf", 0.8634, 0.3843, 0.6934], ["N", 0.1724, 0.6719, 0.9087], ["Hf", 0.182, 0.0177, 0.9327], ["O", 0.9948, 0.0033, 0.9608], ["Hf", 0.1857, 0.4979, 0.931], ["Ta", 0.186, 0.2974, 0.8732], ["O", 0.1393, 0.5862, 0.753], ["O", 0.7412, 0.5124, 0.7623], ["O", 0.2259, 0.0126, 0.7977], ["O", 0.0433, 0.5249, 0.8578], ["Ta", 0.3683, 0.8415, 0.9365], ["O", 0.4787, 0.5045, 0.6645], ["Hf", 0.4996, 0.7033, 0.694], ["Hf", 0.5663, 0.0448, 0.7491], ["N", 0.0158, 0.5175, 0.9595], ["Ta", 0.977, 0.1377, 0.693], ["N", 0.9917, 0.3182, 0.9018], ["Hf", 0.7397, 0.8538, 0.7482], ["Hf", 0.5264, 0.4688, 0.7568], ["O", 0.2568, 0.5808, 0.8228], ["Hf", 0.5042, 0.1715, 0.6925], ["O", 0.9202, 0.5804, 0.7109], ["O", 0.0043, 0.993, 0.8331], ["O", 0.8403, 0.0401, 0.7212], ["O", 0.8368, 0.6597, 0.9628], ["N", 0.2786, 0.4904, 0.8874], ["N", 0.4946, 0.9857, 0.9613], ["O", 0.7374, 0.0197, 0.8416], ["O", 0.5955, 0.645, 0.7286], ["N", 0.1778, 0.8366, 0.9589], ["N", 0.5923, 0.1896, 0.7884], ["Ta", 0.9795, 0.7991, 0.6908], ["O", 0.1067, 0.8498, 0.7317], ["O", 0.3479, 0.1905, 0.6644], ["O", 0.4789, 0.3433, 0.715], ["O", 0.4972, 0.0226, 0.6644], ["O", 0.6614, 0.7183, 0.8567], ["O", 0.9317, 0.7384, 0.8573], ["O", 0.4909, 0.4784, 0.9625], ["O", 0.001, 0.3327, 0.7139], ["Ta", 0.3205, 0.336, 0.6918], ["N", 0.3366, 0.6681, 0.959], ["O", 0.0508, 0.2955, 0.7829], ["O", 0.6381, 0.7413, 0.7867], ["O", 0.984, 0.7541, 0.7927], ["O", 0.8325, 0.1615, 0.9633], ["N", 0.7965, 0.9604, 0.9048], ["O", 0.2081, 0.8204, 0.8459], ["O", 0.3152, 0.1549, 0.9632], ["O", 0.7435, 0.0439, 0.7819], ["O", 0.6892, 0.1932, 0.8923], ["Hf", 0.804, 0.8087, 0.9347], ["O", 0.8552, 0.1844, 0.6645], ["Ta", 0.4968, 0.1477, 0.8869], ["Ta", 0.076, 0.8646, 0.8259], ["Ta", 0.6515, 0.8775, 0.8731], ["N", 0.4927, 0.3108, 0.9029], ["O", 0.3308, 0.9934, 0.9076], ["O", 0.1445, 0.8322, 0.6648], ["O", 0.8469, 0.5106, 0.9024], ["Hf", 0.3946, 0.2104, 0.8118], ["Hf", 0.9438, 0.1485, 0.93], ["N", 0.6792, 0.622, 0.9116], ["O", 0.1607, 0.3088, 0.6628], ["O", 0.5444, 0.4212, 0.8029]]}, "definitions": "The barrier for holes is the channel's valence edge less the insulator's, and that for electrons is the insulator's conduction edge less the channel's. By our own rule, the glass's valence edge passes over one filled level for every 20 anions, which in oxides usually puts it 0.2 to 0.7 eV under the highest, and with nitrogen can put it further. Its conduction edge passes over up to as many empty levels that are spread over fewer than ten atoms.", "run_times": ["r²SCAN and HSE06 on the channel's crystal (8 atoms): 8 s on 16 vCPUs (Intel Xeon).", "melt, quench and vibrations of the glass with PET-MAD, 6 runs (105 atoms): 823 to 2,530 s each on 4 vCPUs (AMD EPYC, Intel Xeon).", "r²SCAN relaxation of the glass in the DFT code, 6 runs (105 atoms): 211 to 1,931 s each on 16 vCPUs (AMD EPYC, Intel Xeon).", "levels of the glass in the DFT code, once with HSE06 and twice with dielectric-dependent PBE0, 6 runs (105 atoms): 334 to 1,585 s each on 16 vCPUs (AMD EPYC, Intel Xeon).", "melt and quench of the insulator on the channel with PET-MAD, 10 runs (275 atoms): 634 to 3,030 s each on 16 vCPUs (AMD EPYC, Intel Xeon).", "r²SCAN relaxation of the stack in the DFT code, 10 runs (371 atoms): 247 to 901 s each on 16 vCPUs (AMD EPYC, Intel Xeon)."]}